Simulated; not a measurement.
{"formula": "C6H7NO3S", "space_group": "P2_1/c", "property": "Bader charges", "method": {"name": "r²SCAN+rVV10, with Bader's analysis of the density", "program": "our DFT code", "known_error": "In our tests on over 100 crystals, our DFT code's and VASP's mean charges of an element differed by 0.01 e in the median, and by about 0.3 e at most, in perchlorates, where our DFT code's match a calculation with all the electrons."}, "notes": ["Sites are numbered by element in the order of the structure's list, and are given only where an element's atoms differ by 0.05 e or more.", "A Bader charge is not an oxidation state: in a salt it's usually smaller, and in an alloy it also counts how the atoms share the space.", "Our own script averages the atoms' charges, and gives any maximum of the density on a bond between two like atoms of a non-metal or metalloid to those atoms.", "The remaining notes are on the crystal's structure and ground state.", "In a crystal of molecules, the gap in r²SCAN+rVV10 was typically 35 to 45% narrower than by G₀W₀ in our tests."], "structure": {"cell": {"a": 5.726, "b": 7.367, "c": 15.695, "beta": 95.15}, "sites": [["C", "4e", 0.0934, 0.2029, 0.4487], ["C", "4e", 0.1116, 0.2292, 0.6014], ["C", "4e", 0.1082, 0.6918, 0.403], ["C", "4e", 0.1288, 0.7186, 0.5561], ["C", "4e", 0.2136, 0.1755, 0.5285], ["C", "4e", 0.2292, 0.6665, 0.4826], ["H", "4e", 0.127, 0.2078, 0.7322], ["H", "4e", 0.1739, 0.1648, 0.3914], ["H", "4e", 0.1829, 0.6471, 0.3457], ["H", "4e", 0.3295, 0.0844, 0.6886], ["H", "4e", 0.3584, 0.1849, 0.1957], ["H", "4e", 0.3858, 0.1133, 0.5342], ["H", "4e", 0.4001, 0.6036, 0.4869], ["O", "4e", 0.1225, 0.6407, 0.7172], ["O", "4e", 0.4135, 0.6399, 0.1766], ["O", "4e", 0.4595, 0.5413, 0.6457], ["N", "4e", 0.2421, 0.2084, 0.6849], ["S", "4e", 0.2924, 0.6872, 0.6564]], "relaxed_in": "r²SCAN+rVV10", "starting_structure": "a measured one from the Crystallography Open Database"}, "values": {"mean_charges_e": {"C": 0.01, "H": 0.28, "O": -1.41, "N": -1.2, "S": 3.4}, "charges_of_unlike_sites_e": {"C1": 0.01, "C2": 0.26, "C3": 0.01, "C4": -0.19, "C5": 0.01, "C6": 0.0, "H1": 0.52, "H2": 0.1, "H3": 0.12, "H4": 0.53, "H5": 0.52, "H6": 0.07, "H7": 0.1}, "mean_basin_volumes_Å3": {"C": 10.2, "H": 4.5, "O": 17.5, "N": 13.3, "S": 5.0}}, "ground_state": {"method": "r²SCAN+rVV10", "program": "our DFT code", "energy_above_hull_meV_per_atom": 181, "magnetic_order": "none"}, "run_times": {"this_property": ["Our DFT code, r²SCAN+rVV10 single point with Bader charges (72 atoms, 60 k-points): 49 s on 16 vCPUs (Intel Xeon)."]}}